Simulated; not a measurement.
{"what": "Modifying a surface, as before an etch: added HCl, on bare α-quartz SiO₂(0001), closed by siloxane bridges", "coverage": "5 HCl molecules in the cell, which is 3.5 per nm², or 5/7 for each (1×1) cell of the unreconstructed face", "series": "The coverage changes, through 1, 2, 4, 5, 7 and 10 in the cell.", "method": "Plane-wave PAW DFT in our DFT code, with a smooth cutoff centred on 570 eV, a Γ-centred 2×2 mesh, a dipole correction, and Gaussian smearing of 0.02 eV, extrapolated to zero. Slabs and gases were relaxed in r²SCAN+rVV10. RPBE, rev-vdW-DF2 and HSE06 are single points on the r²SCAN+rVV10 structures and lattice, and of those only rev-vdW-DF2 has dispersion. The cell keeps the untreated lattice, so a modified layer can be strained. Energies have no zero-point, thermal or spin–orbit terms, and none is a barrier. Each slab's energy had a search for lower electronic states, spin-polarised ones included (a lighter one in HSE06). Each gas is the lowest of a few shapes, in each functional's own lowest spin, which needn't be the measured ground state.", "starting_surface": "H₁₄O₇₇Si₃₅, over 143.6 Å². The slab was cut from the bulk crystal, with five planes of Si. Its lowest layers are held at the bulk's places, and their cut bonds are capped with OH. Its top was annealed with the learned potential PET-MAD-S 1.6, and r²SCAN+rVV10 then chose among several forms. Its highest filled level lies at its back.", "search": "Basin hopping with short anneals, on the learned potentials PET-MAD-XS and PET-MAD-S (1.6), which have no spin, tried 6,075 structures, with the added atoms on the surface, in its bonds and beneath it. From the lowest, 400 more were tried on another learned potential. The lowest structures at a neighbouring coverage (after a further search) and with other added elements were also tried here, first on a learned potential. The structure shown was missed by this coverage's own search, and made from the lowest with another element in the added one's place. The surface's own atoms could move, but none was added or lost. A structure didn't count if a molecule had come off (but for a hydride that hydrogen bonds hold), if two like added atoms had bonded, if one lay among the held atoms, or if it stood over 6 Å above the starting top. DFT calculated 21 of them and relaxed 14, with PET-MAD-S choosing the optimiser's steps. The lowest in this cell needn't be the real surface's form, nor one that it can reach.", "known_errors": "This surface's values haven't been checked against measurements. On elemental metals, r²SCAN+rVV10 overbound 14 measured adatoms by a mean 12% of their bonds (0.41 eV), and RPBE erred by 5%. Against nine measured enthalpies of reactions among main-group gases, the bare electronic energies were off by a mean 2% (0.16 eV) in r²SCAN+rVV10, 8% in RPBE, 5% in rev-vdW-DF2 and 2% in HSE06. Against four of tungsten's fluorides, which also lack spin–orbit coupling, r²SCAN+rVV10 overbound by a mean 7% (0.9 eV). Removal energies haven't been checked against measurements, and aren't etch rates. They can jump by several eV between coverages, with how well the hole heals. Of about 1,600 whose remaining atoms another calculation also reached, a fifth were over 10% lower with the rest in its lowest known form. RPBE's removal energies can be far below the others'. In one test each on Si, TiN and HfO₂, relaxing the slabs in RPBE at its own volume raised them by 1, 5 and 19% (up to 0.65 eV), which closed under a fifth of that difference. A second search, twice as hard and from another seed, ended over 0.05 eV a cell above or below the first in 3 of 78 plain overlayers, and in 33 of 76 rebuilt layers. Those 33 differed by a median 3% of the mean reaction energy (0.04 eV), and four by over 10%. On the same structures and one k-point, VASP differed from our DFT code by a mean 0.7% in both 173 reaction energies (0.01 eV) and 100 removal energies (0.03 eV). Lower structures can still have been missed. A rebuilt layer's shift of levels depends on the structure that its search ended in, which all the methods share. In 76 such layers a second search moved it by a mean 22% (0.24 eV) in r²SCAN+rVV10, and by up to 2 eV, with a change of sign. It moved 78 plain overlayers' shifts by a mean 4%, and seven of those by 0.05 to 0.5 eV.", "lowest_structure_in_r²SCAN+rVV10": "Back bonds broken in the cell: 20. Added atoms that lie beneath a neighbour, other than H on N, O or a halogen: 0. Atoms other than H, N, O, S and halogens that lie over 1.2 Å from the starting places that they best match: 14 Si (up to 3.0 Å). With so many moved, another matching of the atoms could give far fewer broken and new bonds. Still whole: 0 of the 5 HCl. New bonds among the surface's own atoms: 15 Si–O.", "reaction_energies_eV (negative is downhill)": [{"reaction": "HCl(g) → HCl(surface, split or whole)", "mean_from_the_starting_surface": {"r²SCAN+rVV10": -0.76, "RPBE": -0.52, "rev-vdW-DF2": -0.77, "HSE06": -0.53}, "methods_on_its_sign": "they agree", "mean_from_4_to_5_in_the_cell": {"r²SCAN+rVV10": -0.75, "RPBE": -0.35, "rev-vdW-DF2": -0.86, "HSE06": -0.24}}], "taking_off_an_atom": {"about": "The energy to take one atom of the surface into the gas, alone or with ligands from within 5 Å. PET-MAD-S ranked up to 12 unlike atoms that have enough within that reach, mostly with only their own and the nearest others, and DFT relaxed what the easiest of those left behind. That had no further search, so each value is an upper bound on its reaction's energy in this cell. A lone atom was taken from a modified site. Bonds and moves are net changes, since a like atom can drop into the hole. Only these products were tried.", "from_this_surface": [{"leaves_as": "H₂O(g)", "its_unpaired_electrons_in_r²SCAN+rVV10": 0, "energy_eV": {"r²SCAN+rVV10": 1.53, "RPBE": 0.76, "rev-vdW-DF2": 1.34, "HSE06": 1.22}, "methods_on_the_sign": "they agree", "bonds_cut": {"O–H": 1, "Si–O": 1}, "net_bonds_gained_by_the_rest": {"Si–O": 1}, "its_ligands": "It had 1 of its 2 ligands, and took 1 from other atoms.", "atoms_tried": 12, "largest_move_of_the_rest_Å": 1.15}]}, "the_modified_layer": {"about": "All in r²SCAN+rVV10, as means over each group. For the surface's own atoms, two numbers are the values before and after the modification. Bonds are judged by distance. A back bond joins two of the starting surface's atoms, other than H and terminal groups, and counts as broken once it's 25% longer or another atom has gone into it. ICOHP (more negative for a stronger covalent bond, and not a bond energy) and the bond order ICOBI come from our DFT code's own, still provisional projection, and compare only between bonds of the same elements. Bader's charges are left out where their basins are in doubt. Löwdin's depend on the projection, and show only trends.", "added_atoms": [{"atoms": "5 Cl, bonded to 1 Si", "height_over_those_Å": 1.77, "Bader_charge_e": -0.78, "Löwdin_charge_e": -0.24, "Cl–Si": {"length_Å": 2.039, "ICOHP_eV": -7.99, "ICOBI": 0.88}}, {"atoms": "5 H, bonded to 1 O", "height_over_those_Å": 0.53, "Bader_charge_e": 0.63, "Löwdin_charge_e": 0.43, "H–O": {"length_Å": 0.964, "ICOHP_eV": -9.14, "ICOBI": 0.77}}], "lowest_and_highest_added_atom_over_the_starting_top_Å": [1.25, 2.52], "mean_distance_to_the_nearest_like_added_atom_Å": {"Cl": 4.53, "H": 3.45}, "the_surface's_atoms": [{"atoms": "3 O, bonded to 1 H of the added atoms", "rise_Å": 0.94, "Bader_charge_e": [-1.67, -1.47], "change_of_Löwdin_charge_e": 0.04, "back_bonds_an_atom": {"before": 2.0, "kept": 1.0, "broken": 1.0}, "kept_back_bonds": {"to": "Si", "length_Å": [1.609, 1.608], "ICOHP_eV": [-9.07, -9.21], "ICOBI": [0.752, 0.822]}}, {"atoms": "2 lifted O, bonded to 1 H of the added atoms", "rise_Å": 1.69, "Bader_charge_e": [-1.67, -1.44], "change_of_Löwdin_charge_e": 0.04, "back_bonds_an_atom": {"before": 2.0, "kept": 1.0, "broken": 1.0}, "kept_back_bonds": {"to": "Si", "length_Å": [1.606, 1.628], "ICOHP_eV": [-9.14, -9.04], "ICOBI": [0.762, 0.785]}}, {"atoms": "5 Si, bonded to 1 Cl of the added atoms", "rise_Å": 0.91, "Bader_charge_e": [3.35, 3.29], "change_of_Löwdin_charge_e": -0.15, "back_bonds_an_atom": {"before": 4.0, "kept": 1.8, "broken": 2.2, "new": {"O": 1.2}}, "kept_back_bonds": {"to": "O", "length_Å": [1.607, 1.617], "ICOHP_eV": [-9.13, -8.91], "ICOBI": [0.759, 0.773]}}], "broken_back_bonds_in_the_cell": 20}, "levels_eV": {"about": "The edges are the highest filled and lowest empty levels on the mesh, from the vacuum over the top face. The whole slab's are often states of its untreated back, so the upper half's take only levels with a third or more of their weight above about the starting slab's middle, and can jump by 1 eV or more as a level crosses that share. They are a thin slab's, which may be surface states, and aren't the bulk's ionisation energy or electron affinity.", "edges": {"r²SCAN+rVV10": {"before": {"whole_slab": [-8.75, -2.26], "upper_half": [-8.84, -1.56]}, "after": {"whole_slab": [-8.0, -1.69], "upper_half": [-8.0, -1.69]}}, "HSE06": {"before": {"whole_slab": [-9.69, -1.99], "upper_half": [-9.74, -1.36]}, "after": {"whole_slab": [-8.79, -1.44], "upper_half": [-8.79, -1.44]}}}, "rise_of_the_vacuum_level_over_the_held_atoms'_potential": {"r²SCAN+rVV10": -0.59, "RPBE": -0.52, "rev-vdW-DF2": -0.6, "HSE06": -0.61}}, "other_structures": {"others_that_r²SCAN+rVV10_relaxed_to_within_0.01_to_0.2_eV_a_cell": 4, "some_with_other_sites_or_bonds (which needn't be the next lowest)": [{"r²SCAN+rVV10_energy_above_this_one_eV_a_cell": 0.05, "added_atoms": "5 Cl bonded to 1 Si; 5 H bonded to 1 O. Broken bonds of the surface's own: 22. New ones: 17."}]}, "structure": {"about": "Relaxed in r²SCAN+rVV10, in Cartesian Å, and without its 63 deepest atoms.", "cell": [[12.878, 0.0, 0.0], [-6.439, 11.153, 0.0], [0.0, 0.0, 27.0]], "added": ["H -3.23 6.55 12.45", "Cl 4.83 7.33 12.05", "Cl 0.88 4.50 12.03", "Cl 10.30 0.80 12.01", "H 5.66 3.73 12.00", "Cl -4.47 10.41 11.99", "Cl -0.45 9.29 11.83", "H 7.91 1.12 11.26", "H 0.92 6.58 11.23", "H 3.52 2.62 11.18"], "others": ["O 9.36 6.00 11.72", "O 5.29 3.05 11.44", "O 7.03 1.03 10.88", "O 2.64 2.43 10.79", "O 1.32 7.23 10.63", "Si 1.79 3.72 10.35", "Si 6.25 2.33 10.31", "O 4.62 9.70 10.28", "O -3.64 8.21 10.24", "Si -3.36 6.59 10.23", "Si 0.61 8.60 10.23", "Si 4.88 8.09 10.18", "Si 10.85 0.16 10.15", "Si -3.88 9.81 10.14", "O 7.32 3.41 9.77", "O 1.78 9.58 9.74", "O 2.75 4.86 9.72", "O 12.07 1.09 9.66", "O -2.67 10.76 9.63", "O -1.85 6.45 9.63", "O 6.36 7.93 9.54", "O 0.60 3.31 9.35", "O 8.59 5.68 9.26", "O 3.92 7.21 9.22", "O 5.18 1.82 9.21", "O 9.66 0.46 9.11", "O -5.06 10.06 9.06", "O -0.38 8.51 8.95", "Si -0.40 2.28 8.61", "Si 7.86 4.39 8.60", "Si 3.18 5.92 8.58", "Si 4.14 0.77 8.56", "Si 2.21 10.51 8.49", "Si -1.37 7.37 8.38", "Si 6.87 8.94 8.38", "O -1.65 3.10 7.99", "O 2.87 1.57 7.94", "O 7.40 0.10 7.83", "O 1.88 6.49 7.82", "O 6.59 4.95 7.79", "O 5.60 9.68 7.73", "O -2.64 8.09 7.71", "O 8.75 3.51 7.56", "O 4.05 5.10 7.47", "O 2.98 9.66 7.35", "O 0.33 1.62 7.33", "O 4.83 0.07 7.28", "O -0.67 6.46 7.26", "O 7.64 8.11 7.24", "Si 10.11 3.09 6.80", "Si 1.80 1.45 6.73", "Si 5.43 4.71 6.72", "Si -0.14 11.02 6.67", "Si 4.43 9.43 6.65", "Si 0.81 6.25 6.65", "Si -3.79 7.85 6.60", "O -4.62 11.11 6.11", "O 5.46 3.20 6.10", "O 10.07 1.62 6.10", "O -0.06 9.52 6.09", "O 0.86 4.75 6.09", "O 4.50 7.93 6.09", "O 9.09 6.34 6.07"]}, "run_times": ["r²SCAN+rVV10 relaxation of the starting surface in our DFT code, with other functionals' single points (126 atoms): 661 s on 16 vCPUs (AMD EPYC).", "r²SCAN+rVV10 relaxations of a gas in our DFT code, with other functionals' single points, 2 runs (2 to 3 atoms): 291 to 800 s each on 8 vCPUs (AMD EPYC).", "relaxations with the treatment undone, on the learned potential PET-MAD-S (1.6): 42 s on 16 vCPUs (Intel Xeon 6975P-C).", "HSE06 single points in our DFT code, from r²SCAN+rVV10's states (126 atoms): 1,270 s on 32 vCPUs (Intel Xeon).", "basin hopping on the learned potentials PET-MAD-XS and PET-MAD-S (1.6), 3 runs (136 atoms): 2,868 to 3,366 s each on 16 vCPUs (AMD EPYC, Intel Xeon).", "random changes to structures, with no calculation, 2 runs: 10 to 12 s each on 4 vCPUs (AMD EPYC).", "relaxations with a learned potential, and not DFT, 4 runs (136 atoms): 1 to 29 s each on one shared H100.", "r²SCAN+rVV10 relaxations of a coverage's candidates in our DFT code, with other functionals' single points, 2 runs (136 atoms): 446 to 1,410 s each on 16 vCPUs (AMD EPYC).", "r²SCAN+rVV10 relaxations of the surfaces that products leave behind, in our DFT code, with other functionals' single points (133 atoms): 1,388 s on 16 vCPUs (Intel Xeon 6975P-C).", "HSE06 single points in our DFT code, from r²SCAN+rVV10's states (136 atoms): 71 s on one H100."]}